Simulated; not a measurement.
{"material": "amorphous SiO₂/largely crystalline HfO₂ with an oxide layer of 75% P and 25% Pa", "family": "dipole layers between amorphous silica and largely crystalline hafnia", "design": {"dopant": "P", "codopant": "Pa", "share": 25}, "added_cations_1e14_per_cm2": {"P": 5.44, "Pa": 1.81}, "method": "Learned potentials made this structure. NEP89 quenched the two films, and PET-MAD relaxed them, and then, with every mass set to 25 u, melted the middle of the stack at 5000 K, held it at 3200 K for 4.5 ps, cooled it to 1400 K in 9 ps and then to 100 K, and relaxed it. r²SCAN at 500 eV (PAW, Γ point, dipole correction) then relaxed it for up to 12 steps, towards 0.12 eV/Å. Atoms tagged 0 stayed where the potentials put them, and those tagged 2 moved as one body. The undoped stacks' and crystalline oxides' values were calculated beforehand in the DFT code, with the same PAW files. A threshold shift is the vacuum step of a blank, which is the same stack with a layer of HfO₂, less this stack's. In trials with P alone, no chain of bonds joined the silica to the hafnia in 3 of 16 cells. The shift of such a cell is that of two separate faces with the oxide between them, and not of a bonded gate stack.", "check_against_measurements": "This method missed its check: for six elements, differences between mean shifts were 0.32 V off, where 0.25 was allowed and predicting no change gives 0.44. That supports a large change's direction, and not its size. The other quantities are unchecked. No measured shift was compared for P. No measured shift was compared for Pa.", "limits": "There is no silicon channel, gate metal or fixed charge, and the layer was put at the interface by hand. The potentials have no explicit long-range electrostatics. PET-MAD's energies favour large dipoles more than r²SCAN's do, so it probably exaggerates differences between layers. The slab's free faces can set its gap. The melt's height is fixed by an assumed volume for each oxide, which the added thickness mostly repeats.", "note": "This is one small glass. Its step scatters from glass to glass by 0.6 to 1.2 V, depending on the layer, so only the mean of many is a prediction. A state's shares are as the DFT code divides it among the atoms, and another division would give other shares.", "zero_of_the_shifts": "The blank only adds HfO₂ to HfO₂, which should shift nothing, yet its vacuum step lies 0.26 ± 0.05 V from that of the stack with no layer, for an unknown cause. So the zero of these shifts is unsure by about that much, and those from the blank were mostly more negative than the measured ones.", "threshold_shift_of_all_cells_V": {"mean": -0.594, "standard_error": 0.094, "cells": 126, "mean_from_the_stack_with_no_layer": -0.326}, "r2SCAN": {"vacuum_step_hafnia_less_silica_eV": 0.848, "slab_gap_eV": 2.591, "highest_filled_state_shares": {"O": 0.95, "Si": 0.0, "Hf": 0.05, "P": 0.0, "Pa": 0.0}, "lowest_empty_state_shares": {"O": 0.1, "Si": 0.0, "Hf": 0.0, "P": 0.0, "Pa": 0.89}, "threshold_shift_V": -2.47, "largest_force_left_eV_per_angstrom": 0.086, "dopants": {"P": {"effective_coordination_number": 3.92, "oxygen_bond_angstrom": 1.533, "share_of_its_oxygens_on_Si": 0.26, "share_of_its_oxygens_on_Hf": 0.43}, "Pa": {"effective_coordination_number": 5.29, "oxygen_bond_angstrom": 2.154, "share_of_its_oxygens_on_Si": 0.18, "share_of_its_oxygens_on_Hf": 0.27}}, "Si_O_Si_bridges": 43, "oxygens_on_one_Si": 10, "O_O_bonds": 0}, "structure_from_the_learned_potentials": {"cell_angstrom": [10.5, 10.5, 30.0], "elements": "O Si O Si O O O Si Si Si Si O O O O O O O Si O O O O O O O O Si Si O O O Si Si Si Si O O O O O Si O Si Si O O Si O O O Si Si Si O O Si O O O O O O O O O O Si Si O O Si O O O O Hf O Hf O Hf O O O O O O O Hf O O O O Hf O Hf Hf Hf Hf Hf O O O O O O O O Hf Hf O O O O O O O O Hf Hf O O Hf O Hf O O Hf O Hf O Hf O O Hf O Hf O Hf Hf O Hf O O P O O O O P O O O Pa P O O Pa O O O O P O O O O O O P O P", "tags": "1110001101110111100011001101110100101100111100011110000000010000010000011221121111111212211212212211222212111121112221121222222221121121221211221111111111111111111111111111", "positions_angstrom": [[7.976, 5.971, 12.04], [2.545, 3.098, 10.978], [6.239, 2.501, 9.698], [8.991, 2.382, 6.308], [5.299, 9.043, 7.207], [9.316, 6.219, 5.222], [1.421, 7.579, 14.998], [7.947, 0.189, 11.632], [4.609, 7.704, 7.79], [4.281, 6.77, 10.433], [5.557, 2.775, 11.139], [2.017, 9.675, 9.764], [9.418, 9.768, 7.57], [7.664, 0.916, 12.986], [7.025, 5.415, 9.681], [2.952, 7.426, 11.108], [4.018, 5.508, 9.479], [3.86, 3.095, 8.096], [1.38, 1.75, 6.667], [6.755, 5.609, 5.215], [1.093, 2.591, 16.376], [4.781, 7.888, 9.384], [10.026, 8.776, 5.221], [5.055, 3.831, 5.956], [6.459, 3.898, 11.853], [8.306, 1.049, 10.246], [8.08, 2.36, 7.662], [2.541, 9.001, 11.141], [9.49, 5.806, 11.529], [10.259, 7.117, 12.025], [10.437, 7.407, 7.42], [5.282, 9.932, 13.544], [5.292, 5.45, 5.888], [2.692, 6.386, 6.239], [2.507, 0.638, 9.285], [8.342, 5.941, 8.848], [5.381, 6.345, 11.531], [9.559, 5.599, 9.909], [0.071, 2.704, 6.581], [8.96, 0.892, 5.604], [2.002, 3.988, 9.742], [1.662, 6.077, 15.56], [10.148, 4.481, 12.244], [10.313, 8.624, 11.426], [9.948, 10.167, 6.072], [8.339, 5.241, 7.407], [8.464, 3.611, 5.389], [7.406, 1.591, 8.979], [9.072, 9.539, 11.793], [5.157, 1.411, 11.962], [4.102, 3.466, 11.089], [4.161, 2.634, 6.574], [5.199, 0.071, 7.722], [8.218, 5.172, 5.788], [0.951, 0.298, 6.069], [2.693, 2.35, 5.902], [10.4, 7.28, 5.789], [2.547, 5.174, 7.332], [3.906, 0.121, 8.701], [10.338, 8.53, 9.819], [8.208, 7.57, 8.689], [5.4, 6.366, 7.255], [3.919, 6.022, 5.205], [6.625, 0.3, 8.43], [1.715, 1.569, 8.231], [2.434, 1.527, 10.658], [4.995, 1.237, 6.596], [9.597, 8.398, 8.42], [3.162, 4.442, 8.66], [3.12, 7.67, 7.133], [1.366, 6.71, 5.388], [6.682, 5.4, 11.277], [6.02, 4.147, 16.335], [1.818, 9.769, 24.791], [1.819, 6.271, 24.795], [3.692, 2.734, 17.239], [4.34, 4.802, 17.116], [1.816, 2.768, 24.791], [1.152, 6.127, 18.986], [9.515, 6.336, 19.299], [4.156, 1.021, 20.684], [0.693, 5.861, 21.067], [2.903, 2.629, 20.209], [5.22, 6.345, 21.113], [4.713, 0.554, 16.363], [4.223, 4.521, 22.782], [9.426, 7.824, 16.536], [9.472, 4.526, 22.78], [2.968, 8.019, 24.367], [0.464, 10.007, 21.102], [9.307, 9.887, 19.244], [9.476, 8.018, 22.782], [0.863, 8.105, 18.67], [2.965, 1.019, 24.364], [6.744, 1.021, 22.978], [9.682, 4.593, 20.592], [0.382, 9.769, 23.262], [5.633, 6.27, 23.266], [4.342, 8.193, 20.572], [9.076, 8.019, 18.445], [9.469, 1.025, 22.779], [1.498, 4.521, 22.977], [9.509, 9.773, 24.73], [9.507, 2.773, 24.731], [2.734, 4.729, 18.592], [9.511, 6.27, 24.737], [4.938, 8.692, 18.663], [7.705, 2.758, 17.49], [1.243, 9.947, 19.185], [3.902, 4.925, 20.49], [6.748, 4.522, 22.976], [10.427, 2.759, 21.216], [5.546, 2.556, 21.105], [5.169, 4.386, 19.069], [4.219, 1.02, 22.781], [7.07, 6.27, 24.794], [4.26, 9.772, 24.739], [7.764, 4.325, 20.268], [1.799, 2.848, 18.476], [8.214, 1.021, 24.363], [2.988, 6.723, 19.992], [4.26, 6.268, 24.735], [8.219, 8.02, 24.365], [1.503, 8.02, 22.975], [2.965, 4.518, 24.365], [7.066, 2.772, 24.792], [6.75, 8.019, 22.977], [5.629, 2.772, 23.265], [7.069, 9.769, 24.792], [9.635, 0.974, 20.766], [0.362, 1.394, 19.066], [5.631, 9.769, 23.266], [0.922, 5.88, 16.945], [5.394, 9.87, 21.171], [0.38, 2.771, 23.262], [8.382, 4.09, 15.376], [8.217, 4.521, 24.365], [1.494, 1.02, 22.975], [9.068, 1.022, 17.801], [0.382, 6.272, 23.266], [2.977, 9.806, 20.303], [6.659, 3.026, 19.451], [4.225, 8.026, 22.784], [4.256, 2.77, 24.734], [5.785, 7.924, 17.626], [8.098, 1.559, 19.633], [1.07, 5.136, 14.205], [1.059, 0.637, 14.655], [5.038, 6.61, 17.412], [4.122, 1.255, 17.526], [9.464, 1.432, 15.732], [3.15, 5.472, 15.669], [0.295, 4.085, 18.954], [6.831, 10.42, 15.17], [0.691, 4.027, 13.28], [1.876, 3.494, 12.426], [6.44, 9.903, 11.262], [10.443, 9.149, 15.369], [1.22, 9.164, 12.074], [2.744, 0.723, 18.066], [0.247, 10.196, 17.176], [3.908, 9.808, 11.546], [5.234, 10.366, 12.117], [5.964, 8.586, 16.268], [0.103, 2.822, 14.013], [5.084, 1.326, 18.771], [7.122, 7.642, 18.33], [7.768, 10.323, 17.052], [8.529, 9.323, 14.511], [7.308, 3.337, 16.033], [6.788, 2.075, 15.284], [0.371, 1.835, 15.289]]}, "structure_after_r2SCAN": {"cell_angstrom": [10.5, 10.5, 30.0], "elements": "O Si O Si O O O Si Si Si Si O O O O O O O Si O O O O O O O O Si Si O O O Si Si Si Si O O O O O Si O Si Si O O Si O O O Si Si Si O O Si O O O O O O O O O O Si Si O O Si O O O O Hf O Hf O Hf O O O O O O O Hf O O O O Hf O Hf Hf Hf Hf Hf O O O O O O O O Hf Hf O O O O O O O O Hf Hf O O Hf O Hf O O Hf O Hf O Hf O O Hf O Hf O Hf Hf O Hf O O P O O O O P O O O Pa P O O Pa O O O O P O O O O O O P O P", "tags": "1110001101110111100011001101110100101100111100011110000000010000010000011221121111111212211212212211222212111121112221121222222221121121221211221111111111111111111111111111", "positions_angstrom": [[8.032, 5.943, 12.028], [2.623, 3.156, 10.922], [6.379, 2.467, 9.759], [8.991, 2.382, 6.308], [5.299, 9.043, 7.207], [9.316, 6.219, 5.222], [2.181, 7.702, 14.753], [7.955, 0.107, 11.447], [4.609, 7.704, 7.79], [4.276, 6.806, 10.45], [5.623, 2.775, 11.148], [2.054, 9.72, 9.842], [9.418, 9.768, 7.57], [7.792, 0.911, 12.772], [7.023, 5.423, 9.677], [2.981, 7.495, 11.159], [3.949, 5.572, 9.473], [3.86, 3.095, 8.096], [1.38, 1.75, 6.667], [6.755, 5.609, 5.215], [1.856, 2.825, 16.18], [4.783, 7.904, 9.38], [10.026, 8.776, 5.221], [5.055, 3.831, 5.956], [6.455, 3.932, 11.88], [8.442, 0.934, 10.098], [8.08, 2.36, 7.662], [2.556, 9.062, 11.233], [9.551, 5.776, 11.531], [10.333, 7.099, 11.966], [10.437, 7.407, 7.42], [5.542, 9.955, 13.55], [5.292, 5.45, 5.888], [2.692, 6.386, 6.239], [2.52, 0.669, 9.316], [8.342, 5.941, 8.848], [5.405, 6.373, 11.515], [9.563, 5.566, 9.898], [0.071, 2.704, 6.581], [8.96, 0.892, 5.604], [1.982, 3.982, 9.688], [2.352, 6.21, 15.384], [10.326, 4.552, 12.301], [10.299, 8.597, 11.386], [9.948, 10.167, 6.072], [8.339, 5.241, 7.407], [8.464, 3.611, 5.389], [7.46, 1.557, 8.956], [8.906, 9.321, 11.606], [5.172, 1.471, 12.033], [4.196, 3.437, 10.846], [4.161, 2.634, 6.574], [5.199, 0.071, 7.722], [8.218, 5.172, 5.788], [0.951, 0.298, 6.069], [2.693, 2.35, 5.902], [10.4, 7.28, 5.789], [2.547, 5.174, 7.332], [3.906, 0.121, 8.701], [10.414, 8.526, 9.774], [8.208, 7.57, 8.689], [5.4, 6.366, 7.255], [3.919, 6.022, 5.205], [6.625, 0.3, 8.43], [1.715, 1.569, 8.231], [2.426, 1.578, 10.677], [4.995, 1.237, 6.596], [9.597, 8.398, 8.42], [3.162, 4.442, 8.66], [3.12, 7.67, 7.133], [1.366, 6.71, 5.388], [6.703, 5.42, 11.284], [6.669, 4.2, 15.984], [2.601, 9.968, 24.56], [2.602, 6.47, 24.564], [4.407, 2.843, 17.034], [5.027, 4.894, 16.841], [2.6, 2.968, 24.56], [1.976, 6.269, 18.887], [10.239, 6.4, 18.962], [4.896, 1.13, 20.483], [1.287, 6.18, 20.896], [3.584, 2.624, 19.966], [6.087, 6.506, 20.85], [5.462, 0.713, 16.136], [5.006, 4.72, 22.551], [10.197, 7.907, 16.186], [10.256, 4.726, 22.55], [3.752, 8.219, 24.136], [1.236, 10.247, 20.855], [10.004, 9.961, 19.032], [10.26, 8.218, 22.551], [1.594, 8.227, 18.566], [3.749, 1.218, 24.133], [7.527, 1.221, 22.747], [10.393, 4.801, 20.411], [1.166, 9.968, 23.031], [6.417, 6.47, 23.035], [5.093, 8.327, 20.385], [9.887, 8.092, 18.134], [10.253, 1.225, 22.548], [2.281, 4.72, 22.746], [10.292, 9.972, 24.499], [10.29, 2.972, 24.5], [3.564, 4.862, 18.418], [10.294, 6.47, 24.506], [5.69, 8.715, 18.441], [8.389, 2.912, 17.289], [1.971, 10.09, 18.963], [4.848, 5.033, 20.284], [7.531, 4.721, 22.745], [11.153, 2.945, 20.98], [6.186, 2.843, 20.848], [6.006, 4.536, 18.734], [5.002, 1.22, 22.55], [7.853, 6.47, 24.564], [5.043, 9.971, 24.508], [8.501, 4.41, 20.082], [2.526, 2.993, 18.301], [8.998, 1.22, 24.132], [3.757, 6.781, 19.962], [5.043, 6.467, 24.504], [9.002, 8.219, 24.135], [2.286, 8.219, 22.744], [3.749, 4.718, 24.134], [7.85, 2.972, 24.562], [7.533, 8.218, 22.746], [6.413, 2.971, 23.034], [7.852, 9.968, 24.561], [10.369, 1.168, 20.548], [1.029, 1.54, 18.764], [6.414, 9.969, 23.035], [1.753, 6.11, 16.837], [6.156, 10.02, 20.928], [1.164, 2.97, 23.031], [9.07, 4.24, 15.178], [9.0, 4.72, 24.134], [2.278, 1.219, 22.744], [9.689, 1.028, 17.645], [1.166, 6.471, 23.035], [3.737, 9.925, 20.047], [7.408, 3.152, 19.22], [5.008, 8.225, 22.553], [5.04, 2.969, 24.503], [6.51, 8.0, 17.355], [8.768, 1.625, 19.433], [1.394, 5.32, 14.178], [1.806, 0.824, 14.526], [5.761, 6.699, 17.072], [4.827, 1.367, 17.316], [10.235, 1.558, 15.703], [3.785, 5.478, 15.35], [1.148, 4.293, 18.869], [7.418, 10.521, 14.965], [0.99, 4.217, 13.266], [2.169, 3.82, 12.325], [6.372, 9.994, 11.137], [11.19, 9.272, 15.104], [1.163, 9.211, 12.097], [3.456, 0.793, 17.775], [0.913, 10.17, 16.967], [3.892, 9.878, 11.713], [5.282, 10.418, 12.172], [6.587, 8.718, 16.001], [0.624, 2.904, 13.931], [5.794, 1.418, 18.55], [7.901, 7.746, 17.933], [8.352, 10.43, 16.8], [9.299, 9.646, 14.294], [8.014, 3.451, 15.823], [7.607, 2.133, 15.092], [1.096, 1.986, 15.197]]}, "run_times": ["melt and quench of 2 cells with the learned potential PET-MAD, 64 runs (172 atoms): 2,131 to 17,304 s each on 4 vCPUs (AMD EPYC, Intel Xeon).", "r²SCAN relaxation, 128 runs (172 atoms): 285 to 2,963 s each on 16 vCPUs (AMD EPYC, Intel Xeon).", "HSE06 single point, 4 runs (172 atoms): 396 to 627 s each on 16 vCPUs (AMD EPYC)."]}